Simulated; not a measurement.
{"formula": "Ca2FeO3Br", "space_group": "P4/nmm", "property": "refractive index and optical absorption", "method": {"name": "r²SCAN+U+rVV10 by independent particles, moved to HSE06's gap, without excitons, local fields, phonons or spin–orbit coupling", "program": "dft", "known_error": "We have no test on magnets, and in our tests on 54 other crystals with direct gaps over 1.2 eV, it missed the refractive index measured below the gap by 3% on average."}, "notes": ["In a magnet one shift for all transitions is crude, and those within an ion's own shell, which colour many such crystals, are missing. Local fields would lower the index and the absorption most for light polarised perpendicular to its layers. In our tests on four layered semiconductors, that index less the one within the layers was 0.2 to 0.6 too high, so a large birefringence may be half the real one, and a small one many times too small or of the wrong sign.", "The onsets share the error of HSE06's gap. In our tests on 44 magnetic insulators of 3d metals, HSE06 missed the measured gap, mostly an edge of absorption, by 0.7 eV on average, and was usually too wide.", "The remaining notes are on the crystal's structure and ground state.", "In our tests on oxides, the gap in r²SCAN with a U missed measured ones by 0.5 eV on average, and was about as often too wide as too narrow.", "r²SCAN+U+rVV10 can choose the wrong magnetic order, or give one to a crystal that really has none."], "caution": "Some of these results are doubtful; see the notes after them.", "values": {"refractive_index_at_long_wavelengths": 1.98, "electronic_permittivity": 3.91, "refractive_index_at_589_nm": 2.03, "refractive_index_at_589_nm_by_polarisation": {"across c": 2.05, "along c": 2.0}, "birefringence_at_long_wavelengths": 0.036, "birefringence_at_589_nm": 0.048, "abbe_number": 24, "onset_of_direct_absorption_at_1_per_μm_eV": 4.01, "onset_above_band_gap_eV": 0.13, "onset_of_direct_absorption_at_10_per_μm_eV": 4.15, "direct_absorption_at_589_nm_per_μm": 0, "efficiency_of_an_ideal_solar_cell_0.5_μm_thick_by_direct_absorption_percent": 0.0}, "structure": {"origin_choice": 2, "cell": {"a": 3.828, "c": 14.702}, "sites": [["Ca", "2c", 0.25, 0.25, 0.0873], ["Ca", "2c", 0.25, 0.25, 0.314], ["Fe", "2c", 0.25, 0.25, 0.8081], ["O", "2c", 0.25, 0.25, 0.9366], ["O", "4f", 0.75, 0.25, 0.2146], ["Br", "2c", 0.25, 0.25, 0.5926]], "relaxed_in": "r²SCAN+U+rVV10 (U = 2.5 eV on Fe)", "starting_structure": "a calculated one from the Materials Cloud three-dimensional crystals database, as copied in the data set Massive Atomic Diversity"}, "ground_state": {"method": "r²SCAN+U+rVV10", "program": "dft", "energy_above_hull_meV_per_atom": 0, "magnetic_order": "antiferromagnetic"}, "notes_on_the_results": {"notes": ["Every transition is moved up by 1.06 eV, which makes the least direct gap 3.91 eV, as in HSE06. The band gap in HSE06 is 3.89 eV, and without phonons nothing is absorbed between the two.", "The transition across r²SCAN+U+rVV10's least direct gap is forbidden or nearly so: its Kane energy 2|p|²/m is under 0.01 eV. The first transition at that point whose mean Kane energy is 1 eV or more lies 1.61 eV higher.", "Some polarisation reaches 1 per μm at 4.00 eV, and at 4.51 eV all of them do, a spread of 0.52 eV. By axis, it is first reached at 4.00 eV across c and 4.51 eV along c.", "Up to 11 eV, the mean ε₂, smoothed, has peaks of 1.9 at 4.4 eV, 3.6 at 5.6 eV and 5.8 at 9.0 eV.", "The order of its spins splits polarisations that the given structure makes alike, so the spread of the onsets is unsure, and the birefringence may owe something to that order."]}, "run_times": {"this_property": ["HSE06 single point with band energies (28 atoms, 18 k-points, bands at 6 k-points, spin-polarised): 83 s on 16 vCPUs (AMD EPYC).", "r²SCAN+U+rVV10 single point with independent-particle optics, 2 runs (28 atoms, 100 k-points, spin-polarised): 58 s (1 k-point for the optics, 106 empty bands) and 20 min (150 empty bands) on 16 vCPUs (AMD EPYC).", "Together these used 6.0 vCPU-hours."]}}